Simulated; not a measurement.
{"formula": "KNaLa2Br8", "space_group": "P2/m", "property": "relaxed structure and formation energy", "method": {"name": "r²SCAN+rVV10", "program": "dft"}, "notes": ["The hull is built from a list of measured and predicted phases of these elements, in the same method. Most of those were relaxed by a learned potential and then loosely by DFT, which in a few left the potential's cell as it was.", "A label such as Br1 counts that element's sites, in the structure's order.", "The formation energy is relative to bcc K, bcc Na, double hcp La and solid Br₂.", "Our list of phases has no other structure of this formula, so none was compared.", "The gap of a halide in r²SCAN+rVV10 is typically 25 to 35% too narrow, by our tests."], "structure": {"cell": {"a": 6.8, "b": 9.1, "c": 7.041, "beta": 92.53}, "sites": [["K", "1a", 0, 0, 0], ["Na", "1b", 0, 0.5, 0], ["La", "2l", 0.5, 0.2549, 0.5], ["Br", "2m", 0.263, 0, 0.6316], ["Br", "2n", 0.2583, 0.5, 0.6493], ["Br", "4o", 0.2555, 0.2693, 0.1564]], "relaxed_in": "r²SCAN+rVV10", "before_relaxation": {"source": "a calculated one from the Alexandria database", "space_group": "P2/m", "cell": {"a": 7.191, "b": 9.224, "c": 7.298, "beta": 93.96}, "sites": [["K", "1a", 0, 0, 0], ["Na", "1b", 0, 0.5, 0], ["La", "2l", 0.5, 0.254, 0.5], ["Br", "2m", 0.3066, 0, 0.6648], ["Br", "2n", 0.3019, 0.5, 0.6744], ["Br", "4o", 0.2207, 0.2691, 0.1971]]}}, "values": {"formation_energy_eV_per_atom": -2.076, "energy_above_hull_meV_per_atom": 100, "cohesive_energy_eV_per_atom": 3.94, "band_gap_eV": 4.03, "gap_is_direct": false, "least_direct_gap_eV": 4.06, "density_g_per_cm3": 3.74, "volume_Å3_per_atom": 36.27, "magnetic_order": "none", "dimensions_of_bonding": 3, "is_polar": false, "nearest_neighbours_Å": {"La–Br": 2.88, "Na–Br": 2.91, "K–Br": 3.17}, "neighbours": {"K": "6 Br (4 at 3.17 and 2 at 3.21 Å) [KBr₆ octahedron, angles 79 to 101°]", "Na": "6 Br (4 at 2.91 and 2 at 3.09 Å) [NaBr₆ octahedron]", "La": "6 Br (2 at 2.88 and 4 at 2.99 Å) [LaBr₆ octahedron, angles 78 to 99°]", "Br1": "2 La at 2.99 Å and 1 K at 3.21 Å", "Br2": "2 La at 2.99 Å and 1 Na at 3.09 Å", "Br3": "1 La at 2.88 Å, 1 Na at 2.91 Å and 1 K at 3.17 Å"}, "lowest_mixture_of_other_formulas": [{"formula": "LaBr3", "space_group": "P6_3/m", "share_of_atoms": 0.5, "formation_energy_eV_per_atom": -2.301, "structure_is_from": "the Materials Project"}, {"formula": "K2LaBr5", "space_group": "Pnma", "share_of_atoms": 0.333, "formation_energy_eV_per_atom": -2.177, "structure_is_from": "the Materials Project"}, {"formula": "NaBr", "space_group": "Fm-3m", "share_of_atoms": 0.167, "formation_energy_eV_per_atom": -1.8, "structure_is_from": "the Materials Project"}], "energy_above_that_mixture_meV_per_atom": 100}, "notes_on_the_results": {"notes": ["DFT reaches this structure both by itself and after a learned potential has taken the relaxation's first steps. No distortion of lower symmetry was looked for, except any that an order of spins or orbitals brings, so the crystal may be unstable against one.", "Through its 6 Br, Na shares corners with 8 La. Through its 6 Br, La shares edges with 2 La, and corners with 4 Na. That count leaves out K.", "No moments survive from a start with parallel spins.", "The band gap is indirect, from a point near k = (0, 0.06, 0.17) to the zone-boundary point k = (0, 0.5, 0). The least direct gap lies at a point near k = (0, 0.17, 0.17). Here k is in the reciprocal axes of the conventional cell."], "on_the_method": {"known_error": "On compounds with a large volume per atom in our tests, it missed measured formation enthalpies by 0.06 eV per atom and volumes by 1.7% on average. Its competing phases and elements may have used any of our builds. Put on one zero, their energies agreed within 0.13 meV per atom in nine of ten, but about one magnetic run in fifty ended in another state."}}, "run_times": {"relaxation_and_ground_state": ["The learned potential PET-MAD, first guess at the structure, which DFT may not use (12 atoms): 13 s on 4 vCPUs (AMD EPYC).", "r²SCAN+rVV10 single point, 2 runs (12 atoms, 24 k-points, spin-polarised): 12 to 13 s each on 4 vCPUs (AMD EPYC).", "r²SCAN+rVV10 relaxation, 3 runs (12 atoms): from 6 s (96 k-points, 2 steps) to 12 s (24 k-points, 7 steps) on 16 vCPUs, summing to 28 s.", "r²SCAN+rVV10 single point with band energies, 2 runs (12 atoms, 24 k-points): 12 s (bands at 58 k-points) and 17 s (bands at 81 k-points) on 16 vCPUs (Intel Xeon).", "r²SCAN+rVV10 single point with band energies (12 atoms, 24 k-points, bands at 10 k-points): 20 s on 4 vCPUs (Intel Xeon).", "Together these used 19 vCPU-minutes."]}}